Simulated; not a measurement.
{"formula": "La2Ir2Al", "space_group": "C2/c", "property": "Bader charges", "method": {"name": "r²SCAN, with Bader's analysis of the density", "program": "our DFT code", "known_error": "In our tests on over 100 crystals, our DFT code's and VASP's mean charges of an element differed by 0.01 e in the median, and by about 0.3 e at most, in perchlorates, where our DFT code's match a calculation with all the electrons."}, "notes": ["A Bader charge is not an oxidation state: in a salt it's usually smaller, and in an alloy it also counts how the atoms share the space.", "Our own script averages the atoms' charges, and gives any maximum of the density on a bond between two like atoms of a non-metal or metalloid to those atoms.", "Electrons between the atoms, as in an electride, count as an atom's unless the density has a maximum there.", "The values leave out spin–orbit coupling."], "structure": {"cell": {"a": 10.195, "b": 5.772, "c": 7.816, "beta": 103.38}, "sites": [["La", "8f", 0.1472, 0.1454, 0.1475], ["Ir", "8f", 0.1321, 0.3646, 0.5065], ["Al", "4e", 0, 0.613, 0.25]], "relaxed_in": "r²SCAN", "starting_structure": "a calculated one from the Alexandria database"}, "values": {"mean_charges_e": {"La": 1.39, "Ir": -2.05, "Al": 1.32}, "mean_basin_volumes_Å3": {"La": 21.9, "Ir": 28.1, "Al": 11.9}}, "ground_state": {"method": "r²SCAN", "program": "our DFT code", "energy_above_hull_meV_per_atom": 0, "magnetic_order": "none"}, "run_times": {"this_property": ["Our DFT code, r²SCAN single point with Bader charges (10 atoms, 400 k-points): 17 s on 16 vCPUs (AMD EPYC)."]}}